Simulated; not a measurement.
{"property": "hyperfine couplings of a paramagnetic defect, as ESR and ENDOR would see them", "host": "bixbyite Y₂O₃", "formula": "Y2O3", "defect": "a vacancy of Y", "symbol": "v_Y", "charge": -2, "spin_S": "1/2", "lies_on": "site 1 of Y's 2 kinds (6 O at a mean 2.28 Å in the crystal)", "method": "Every coupling is calculated by DFT, and not measured, in the plane-wave PAW program VASP 6.6.1 (a patched build), with the tensors as in Szász, Hornos, Marsman and Gali (Phys. Rev. B 88, 075202). Each is under its method's name: the screened hybrid HSE06; DD-PBE0, an unscreened hybrid with a share of 1/ε∞ = 0.267 of exact exchange (with ε∞ from r²SCAN in our DFT code); the meta-GGA r²SCAN; or the GGA PBEsol. With less exact exchange a trapped carrier tends to spread further. The cell has 160 sites, on r²SCAN's lattice from our DFT code, with the Γ point alone, a cutoff of 400 eV and the PAW files O and Y_sv. The starting structure and the spin came from an earlier search over sites, shapes and spins, in r²SCAN and HSE06 in our DFT code. HSE06 relaxed it at that spin, aiming at forces under 0.05 eV/Å. Each method was then made self-consistent at that one structure and spin, from HSE06's orbitals. The contact term includes VASP's perturbative term for the core's polarisation at O, which VASP finds with a GGA's potential in every method. It leaves out the frozen core's polarisation at Y. The calculation is scalar-relativistic, with no spin–orbit coupling, and so has no g shift and no orbital term. It has no vibrations either. Nuclear spins, moments and abundances are from EasySpin's table, after Stone (IAEA INDC(NDS)-0658 and 0650).", "lab_check": "For nuclei other than transition-metal guests' own, the method passed its check against 73 measured couplings of 45 centres: HSE06's median error in a coupling's size was 7%, with 65 within 30%. DD-PBE0's was 7%, r²SCAN's 10% and PBEsol's 19%. HSE06's median error in 16 measured quadrupole couplings' sizes was 8%, and 58 of 71 centres had the point group of their source's model. Signs weren't checked, and many of the measured values were read from abstracts or from others' tables. Another 8 measured centres have no finished calculation.", "known_error": "In tests in HSE06 on a few centres, the largest coupling of the atom with the most spin changed by up to 7% in a cell twice as large (5 centres, in SiC, AlN, Si₃N₄ and HfO₂), by up to 3% with a higher cutoff and finer grids (9 centres), and by under 1% when relaxed further (10). In the first two of those tests, weaker couplings changed by up to 11% and 6%. All of those were at the Γ point. For five more centres in smaller cells of InGaZnO₄, In₂O₃ and ZnO, three of them at a mean-value point, the higher cutoff and finer grids changed none by over 4%. In narrower gaps the spin reaches further, and the errors are larger: for Se⁺ in Si, in PBEsol, 512 sites on a mesh changed the nearest Si's coupling by about 20%, and a weaker one by over a factor of two. Each PAW file was tested on a few small radicals or free ions, against all-electron X2C in PySCF in the same functional, with the coupling's operator by our own code. Each isotope below has VASP's error in a for the worst test with s-like spin, and for the worst with pure p or d spin, whose a comes from polarisation alone, where there was such a test. Those errors are percentages of the all-electron HSE06 value, and a positive one lies on the side away from zero. With p or d spin, much of r²SCAN's and PBEsol's difference from HSE06 in a is this error in the core's treatment, so b and the atoms' spins compare the functionals more fairly. The field gradients weren't tested in that way. Quadrupole couplings of B, Zn, Ga, Ge and In may be somewhat off. Searching 61 defects again, with three times the random moves, found a lower state at 7 of their 183 stable charges (4%).", "definitions": "Couplings are for H = S·A·I, with the state's whole spin S, and include the sign of the isotope's magnetic moment. The isotropic part a is the contact term. The axial part b is half of the dipolar principal value of largest size, so an axial tensor has a + 2b along its axis and a − b across it. At g = 2, 28.0 MHz splits a line by 1 mT. Vzz is the electric field gradient's principal value of largest size, and η is |Vxx − Vyy|/|Vzz|. In the methods other than HSE06, b and Vzz are from the principal values whose axes lie nearest to HSE06's. An atom's spin is the net spin, in electrons, of all the space that is nearer to it than to any other atom, so a vacancy's is shared among its neighbours. The parts by angular momentum are those within its PAW sphere, which misses much of a diffuse orbital and can take in some of a neighbour's. Places are in Å from the defect's middle. They and the axes are in the Cartesian frame of the primitive cell below. A small v is a vacancy.", "notes": ["In the search this charge was never the lowest, at any Fermi level in the gap, so it would be seen only out of equilibrium, as after light or irradiation."], "structure_in_HSE06": {"in_words": "A 6-fold site of Y is empty.", "atoms_as_element_x_y_z_spin": ["O -1.69 1.46 1.22 0.89", "O -1.54 -1.26 -1.70 0.00", "O 1.71 -1.54 -1.27 0.00", "O -1.28 -1.69 1.56 0.02", "O 1.55 1.27 1.72 0.01", "O 1.27 1.74 -1.53 0.00"]}, "spin_on_all_atoms_by_element": {"HSE06": {"O": 1.02, "Y": -0.02}, "DD-PBE0": {"O": 1.02, "Y": -0.02}, "r²SCAN": {"O": 1.03, "Y": -0.03}, "PBEsol": {"O": 1.02, "Y": -0.02}}, "isotopes": {"¹⁷O": {"I": "5/2", "γ/2π_MHz/T": -5.774, "Q_barn": -0.0256, "natural_abundance_percent": 0.038, "tests_on_radicals": {"with s-like spin": {"all_electron_a_in_HSE06_MHz": -275, "VASP's_error_percent": {"HSE06": 3, "r²SCAN": 15, "PBEsol": 6}}, "with pure p spin": {"all_electron_a_in_HSE06_MHz": -58.8, "VASP's_error_percent": {"HSE06": 5, "r²SCAN": 69, "PBEsol": 19}}, "VASP's_error_in_b_in_HSE06_percent": 2}}, "⁸⁹Y": {"I": "1/2", "γ/2π_MHz/T": -2.095, "natural_abundance_percent": 100.0, "tests_on_radicals": {"with pure d spin": "none", "with s-like spin": {"all_electron_a_in_HSE06_MHz": -782, "VASP's_error_percent": {"HSE06": 3, "r²SCAN": 4, "PBEsol": 3}}, "VASP's_error_in_b_in_HSE06_percent": 8}}}, "about_the_shells": "No symmetry was imposed on the runs. The approximate point group has those of the crystal's operations that keep the nearby atoms within 0.07 Å (0.2 Å in a flexible network, if its bonds match), and the main spins and their couplings within 15%, in HSE06 or on a mesh if one was run. Spins and tensors are averaged over it, since the supercell and its k-point often have less symmetry than the defect. Where they split like nuclei by more than that, the group found is too low. A shell is the nuclei of one element that lie about as far from the defect's middle and whose principal values match within about 5% of the largest, by symmetry or by chance. Its values are their mean, and its place, neighbours and axis are those of one of them. Only the defect's own atoms, those with the most spin and the most strongly coupled are given, and none that lies nearly as close to the defect's image in the next cell. The values are for one frozen structure, whose spin can be gathered on fewer atoms than ESR finds. A real centre that hops or tunnels between like distortions shows their average, and one on another of the host's sites may differ.", "approximate_point_group": "C1", "shells": [{"nucleus": "¹⁷O", "count": 1, "role": "the one with the most spin in HSE06", "place_Å": "-1.69 1.46 1.22", "neighbours": "3 Y at 2.29 to 2.41 Å", "spin_on_each_atom": {"HSE06": 0.888, "DD-PBE0": 0.899, "r²SCAN": 0.79, "PBEsol": 0.613}, "spin_in_its_sphere_in_HSE06": {"s": 0.012, "p": 0.687}, "isotropic_a_MHz": {"HSE06": -40.7, "DD-PBE0": -42.0, "r²SCAN": -85.3, "PBEsol": -19.6}, "core's_part_of_a_in_HSE06_MHz": 107, "axial_b_MHz": {"HSE06": -126, "DD-PBE0": -128, "r²SCAN": -114, "PBEsol": -86.4}, "principal_values_in_HSE06_MHz": [-294, 86.2, 85.1], "axis_of_b_in_HSE06": "-0.25 0.65 0.72", "quadrupole_coupling_eQVzz/h_MHz": {"HSE06": -16.0, "DD-PBE0": -16.2, "r²SCAN": -14.2, "PBEsol": -10.4}, "η_in_HSE06": 0.03}, {"nucleus": "¹⁷O", "count": 1, "place_Å": "-1.05 1.47 3.90", "from_the_nearest_atom_with_the_most_spin_Å": 2.76, "neighbours": "4 Y at 2.27 to 2.37 Å", "spin_on_each_atom": {"HSE06": 0.04, "DD-PBE0": 0.038, "r²SCAN": 0.062, "PBEsol": 0.081}, "spin_in_its_sphere_in_HSE06": {"s": 0.001, "p": 0.038}, "isotropic_a_MHz": {"HSE06": -6.07, "DD-PBE0": -6.09, "r²SCAN": -9.6, "PBEsol": -4.64}, "core's_part_of_a_in_HSE06_MHz": 6.11, "axial_b_MHz": {"HSE06": -7.37, "DD-PBE0": -6.94, "r²SCAN": -10.6, "PBEsol": -12.5}, "principal_values_in_HSE06_MHz": [-20.8, 1.32, 1.27], "axis_of_b_in_HSE06": "0.50 -0.14 0.85", "quadrupole_coupling_eQVzz/h_MHz": {"HSE06": -0.54, "DD-PBE0": -0.53, "r²SCAN": -0.78, "PBEsol": -0.9}, "η_in_HSE06": 0.61}, {"nucleus": "¹⁷O", "count": 1, "place_Å": "-1.40 4.22 1.47", "from_the_nearest_atom_with_the_most_spin_Å": 2.79, "neighbours": "4 Y at 2.26 to 2.33 Å", "spin_on_each_atom": {"HSE06": 0.04, "DD-PBE0": 0.037, "r²SCAN": 0.059, "PBEsol": 0.076}, "spin_in_its_sphere_in_HSE06": {"s": 0.001, "p": 0.037}, "isotropic_a_MHz": {"HSE06": -6.18, "DD-PBE0": -6.2, "r²SCAN": -9.63, "PBEsol": -4.82}, "core's_part_of_a_in_HSE06_MHz": 5.93, "axial_b_MHz": {"HSE06": -7.19, "DD-PBE0": -6.79, "r²SCAN": -10.0, "PBEsol": -11.6}, "principal_values_in_HSE06_MHz": [-20.6, 1.03, 0.99], "axis_of_b_in_HSE06": "0.32 0.94 -0.13", "quadrupole_coupling_eQVzz/h_MHz": {"HSE06": -1.25, "DD-PBE0": -1.23, "r²SCAN": -1.55, "PBEsol": -1.61}, "η_in_HSE06": 0.24}, {"nucleus": "¹⁷O", "count": 1, "place_Å": "-1.28 -1.69 1.56", "from_the_nearest_atom_with_the_most_spin_Å": 3.2, "neighbours": "3 Y at 2.15 to 2.20 Å", "spin_on_each_atom": {"HSE06": 0.022, "DD-PBE0": 0.02, "r²SCAN": 0.043, "PBEsol": 0.072}, "spin_in_its_sphere_in_HSE06": {"s": 0.001, "p": 0.02}, "isotropic_a_MHz": {"HSE06": -3.12, "DD-PBE0": -3.01, "r²SCAN": -5.92, "PBEsol": -3.28}, "core's_part_of_a_in_HSE06_MHz": 3.23, "axial_b_MHz": {"HSE06": -3.86, "DD-PBE0": -3.52, "r²SCAN": -6.75, "PBEsol": -10.3}, "principal_values_in_HSE06_MHz": [-10.8, 0.85, 0.63], "axis_of_b_in_HSE06": "0.16 0.84 -0.52", "quadrupole_coupling_eQVzz/h_MHz": {"HSE06": -1.42, "DD-PBE0": -1.42, "r²SCAN": -1.84, "PBEsol": -2.01}, "η_in_HSE06": 0.05}, {"nucleus": "⁸⁹Y", "count": 1, "place_Å": "-2.33 -0.14 2.72", "from_the_nearest_atom_with_the_most_spin_Å": 2.29, "neighbours": "6 O at 2.20 to 2.37 Å", "spin_on_each_atom": {"HSE06": -0.009, "DD-PBE0": -0.009, "r²SCAN": -0.011, "PBEsol": -0.01}, "spin_in_its_sphere_in_HSE06": {"s": -0.002, "p": -0.005, "d": -0.011, "f": 0.001}, "isotropic_a_MHz": {"HSE06": 7.58, "DD-PBE0": 7.63, "r²SCAN": 7.75, "PBEsol": 6.29}, "axial_b_MHz": {"HSE06": -0.16, "DD-PBE0": -0.17, "r²SCAN": -0.17, "PBEsol": -0.17}, "principal_values_in_HSE06_MHz": [7.89, 7.59, 7.26]}, {"nucleus": "⁸⁹Y", "count": 1, "place_Å": "-2.70 3.08 -0.06", "from_the_nearest_atom_with_the_most_spin_Å": 2.3, "neighbours": "6 O at 2.23 to 2.32 Å", "spin_on_each_atom": {"HSE06": -0.006, "DD-PBE0": -0.006, "r²SCAN": -0.008, "PBEsol": -0.007}, "spin_in_its_sphere_in_HSE06": {"s": -0.001, "p": -0.004, "d": -0.008, "f": 0.001}, "isotropic_a_MHz": {"HSE06": 6.52, "DD-PBE0": 6.55, "r²SCAN": 6.86, "PBEsol": 5.43}, "axial_b_MHz": {"HSE06": -0.43, "DD-PBE0": -0.42, "r²SCAN": -0.45, "PBEsol": -0.42}, "principal_values_in_HSE06_MHz": [7.1, 6.79, 5.66], "axis_of_b_in_HSE06": "-0.59 -0.36 0.72"}, {"nucleus": "⁸⁹Y", "count": 1, "place_Å": "0.08 2.65 2.33", "from_the_nearest_atom_with_the_most_spin_Å": 2.41, "neighbours": "6 O at 2.11 to 2.41 Å", "spin_on_each_atom": {"HSE06": -0.005, "DD-PBE0": -0.005, "r²SCAN": -0.007, "PBEsol": -0.006}, "spin_in_its_sphere_in_HSE06": {"s": -0.001, "p": -0.002, "d": -0.006, "f": 0.001}, "isotropic_a_MHz": {"HSE06": 5.3, "DD-PBE0": 5.14, "r²SCAN": 5.44, "PBEsol": 4.75}, "axial_b_MHz": {"HSE06": -0.68, "DD-PBE0": -0.68, "r²SCAN": -0.9, "PBEsol": -1.03}, "principal_values_in_HSE06_MHz": [6.16, 5.79, 3.94], "axis_of_b_in_HSE06": "0.71 0.56 0.43"}, {"nucleus": "⁸⁹Y", "count": 1, "place_Å": "0.00 5.30 -0.01", "from_the_nearest_atom_with_the_most_spin_Å": 4.37, "neighbours": "6 O at 2.24 to 2.30 Å", "spin_on_each_atom": {"HSE06": 0.001, "DD-PBE0": 0.001, "r²SCAN": 0.001, "PBEsol": 0.001}, "spin_in_its_sphere_in_HSE06": {"p": 0.001}, "isotropic_a_MHz": {"HSE06": -1.15, "DD-PBE0": -1.13, "r²SCAN": -1.53, "PBEsol": -1.05}, "axial_b_MHz": {"HSE06": -0.26, "DD-PBE0": -0.24, "r²SCAN": -0.44, "PBEsol": -0.6}, "principal_values_in_HSE06_MHz": [-1.68, -0.9, -0.87], "axis_of_b_in_HSE06": "-0.60 -0.41 0.68"}], "agreement_between_methods": {"about": "Each is against HSE06. The overlap is 1 − Σ|s − s′|/Σ(|s| + |s′|) over all atoms, and is 1 where their spins are the same. The counts and the mean are over the shells above that have a principal value of 5 MHz or more in HSE06, and the mean is of the changes' sizes, in the principal value whose axis lies nearest to that of HSE06's largest. DD-PBE0 has nearly HSE06's share of exact exchange in this host, so their agreement is little test.", "DD-PBE0": {"overlap_of_the_atoms'_spins": 0.99, "shells_with_the_same_sign_of_a": "7 of 7", "same_strongest_shell": true, "mean_change_in_the_largest_principal_value_percent": 3}, "r²SCAN": {"overlap_of_the_atoms'_spins": 0.9, "shells_with_the_same_sign_of_a": "7 of 7", "same_strongest_shell": true, "mean_change_in_the_largest_principal_value_percent": 27}, "PBEsol": {"overlap_of_the_atoms'_spins": 0.73, "shells_with_the_same_sign_of_a": "7 of 7", "same_strongest_shell": true, "mean_change_in_the_largest_principal_value_percent": 39}}, "host_crystal": {"space_group": "Ia-3", "primitive_cell_Å": ["5.3045 5.3045 5.3045", "5.3045 -5.3045 -5.3045", "-5.3045 5.3045 -5.3045"], "supercell_matrix": [[-1, 1, 0], [0, -1, 1], [1, 2, 1]], "nearest_image_Å": 15}, "run_times": ["a rough start in PBEsol or PBEsol+U, an HSE06 relaxation, and the couplings in HSE06 and then in the three other methods, in VASP (159 atoms): 4,036 s on 32 vCPUs (Intel Xeon)."]}